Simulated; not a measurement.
{"formula": "Sr2Cu2AsP", "space_group": "P-6m2", "property": "electric field gradients and quadrupole couplings", "method": {"name": "r²SCAN", "program": "our DFT code", "known_error": "In our tests on 74 crystals, 83 quadrupole couplings of various elements lay typically 10% from the measured ones, and within 25% four times in five, though small ones can be far off."}, "notes": ["The gradients are for atoms at rest. Vzz is the tensor's principal value of largest size. A coupling is the size of eQVzz/h, for the isotope's tabulated quadrupole moment Q (Stone, IAEA, INDC(NDS)-0833, 2021). A site's number counts its element's sites in the structure's order."], "caution": "Some of these results are doubtful; see the notes after them.", "values": {"sites": {"Sr": {"Vzz_1e21_V_per_m2": -2.32, "asymmetry": 0.0, "isotope": "87Sr", "quadrupole_coupling_size_MHz": 17.1, "highest_NQR_line_MHz": 2.85}, "Cu1": {"Vzz_1e21_V_per_m2": 11.4, "asymmetry": 0.0, "Vzz_axis": "along c", "isotope": "63Cu", "quadrupole_coupling_size_MHz": 60.6, "highest_NQR_line_MHz": 30.3}, "Cu2": {"Vzz_1e21_V_per_m2": 11.8, "asymmetry": 0.0, "Vzz_axis": "along c", "isotope": "63Cu", "quadrupole_coupling_size_MHz": 62.8, "highest_NQR_line_MHz": 31.4}, "As": {"Vzz_1e21_V_per_m2": -2.24, "asymmetry": 0.0, "isotope": "75As", "quadrupole_coupling_size_MHz": 16.8, "highest_NQR_line_MHz": 8.41}, "P": {"Vzz_1e21_V_per_m2": -2.4, "asymmetry": 0.0}}}, "structure": {"cell": {"a": 4.178, "c": 8.54}, "sites": [["Sr", "2g", 0, 0, 0.2462], ["Cu", "1c", "1/3", "2/3", 0], ["Cu", "1f", "2/3", "1/3", 0.5], ["As", "1d", "1/3", "2/3", 0.5], ["P", "1e", "2/3", "1/3", 0]], "relaxed_in": "r²SCAN", "starting_structure": "a calculated one from the Open Quantum Materials Database"}, "ground_state": {"method": "r²SCAN", "program": "our DFT code", "energy_above_hull_meV_per_atom": 7, "magnetic_order": "none"}, "repeats": [{"of": "a calculation of field gradients", "report": ["Electric field gradients at Cu, by VASP in r²SCAN, for the crystal at rest. Vzz is the tensor's principal value of largest size, in 10²¹ V/m², and η its asymmetry. C_Q is the size of eQVzz/h, for ⁶³Cu, which has spin 3/2 and Q = −220 mb. Every atom is held where it was in our DFT code's calculation of the field gradients.", "Cu1: Vzz = +11.4 along c and η = 0, so ⁶³Cu has C_Q = 60.6 MHz and its NQR line at 30.3 MHz.", "Cu2: Vzz = +11.9 along c and η = 0, so ⁶³Cu has C_Q = 63.5 MHz and its NQR line at 31.8 MHz.", "Of these sites Cu2 counts, since its gradient is the largest.", "Vzz at other sites: Sr −2.37, As −1.81, P −2.30.", "In our tests in r²SCAN, gradients of over 10²¹ V/m² differed between the two codes by 2.5% in the median, and by 14% or more at one site in ten.", "The number of sites follows from the structure, which the repeat holds, so it isn't checked."]}], "notes_on_the_results": {"notes": ["By Löwdin's projections, Cu1's d orbitals hold 9.75 electrons, and dxy + dx²−y² − (dxz + dyz)/2 − dz² is −0.02, with z along the axis of Vzz; Cu2's d orbitals hold 9.76 electrons, and dxy + dx²−y² − (dxz + dyz)/2 − dz² is −0.01, with z along the axis of Vzz. These counts move charge from anions to cations, so they compare only between sites with like neighbours, and to about 0.03 electron. A positive imbalance makes Vzz more positive, but uneven p orbitals, which aren't counted, often outweigh it.", "At Sr, As and P, a coarser mesh of k-points may change the gradient by up to a quarter, or by 0.04 × 10²¹ V/m² where it is small.", "The remaining notes are on the crystal's structure and ground state.", "The ground state's bands, in r²SCAN, touch or overlap only slightly, and that functional can close a real gap."]}, "run_times": {"this_property": ["Our DFT code, r²SCAN single point with electric field gradients (6 atoms, 4,000 k-points): 19 s on 16 vCPUs (AMD EPYC).", "Our DFT code, r²SCAN single point with electric field gradients (6 atoms, 1,800 k-points): 33 s on 4 vCPUs (AMD EPYC).", "Our DFT code, r²SCAN single point (6 atoms, 864 k-points): 23 s on 4 vCPUs (AMD EPYC).", "Together these used 8.8 vCPU-minutes."]}}